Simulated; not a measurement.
{"formula": "CaAu2Si2", "space_group": "I4/mmm", "property": "surface energy and work function", "of": {"face": "(1 0 1)", "terminations": ["Au, with Si at 0.54 Å beneath it as cut", "Ca, with Au at 0.99 Å beneath it as cut"]}, "method": {"name": "r²SCAN on a slab", "program": "dft", "known_error": "In our r²SCAN tests, work functions were 0.2 eV too low on average and up to 0.7 (37 faces of 16 crystals), and five elements' mean surface energies within 21% of measurement; compounds' are untested."}, "notes": ["The surface stress is rough: in our test on one face of a metal, it went from 0.8 to 1.9 N/m with the mesh and the thickness.", "The cut breaks 16.9 Ca–Au (3.32 Å), 16.9 Ca–Si (3.27 Å), 8.4 Au–Au (3.06 Å) and 8.4 Au–Si (2.56 Å) bonds per nm², for the two new faces together.", "The slab's two sides differ, so its energy and stress are their means, and any pair of numbers is in the order of the terminations.", "The slab is bare and stoichiometric. A learned potential (PET-OMat) chose its cut and starting positions, from which r²SCAN relaxed it, with its middle held. A reconstruction may have been missed, and no other thickness was tried.", "The values leave out spin–orbit coupling."], "values": {"mean_surface_energy_J_per_m2": 0.99, "work_function_eV": [4.93, 2.35], "mean_tensile_surface_stress_averaged_over_directions_N_per_m": 0.9, "outer_atoms_move_out_from_slab_middle_A": [{"Au": -0.36}, {"Ca": -0.32}]}, "structure": {"cell": {"a": 4.329, "c": 10.056}, "sites": [["Ca", "2a", 0, 0, 0], ["Au", "4d", 0, 0.5, 0.25], ["Si", "4e", 0, 0, 0.3851]], "relaxed_in": "r²SCAN", "starting_structure": "a calculated one from the Materials Project", "slab": {"atoms": 20, "thickness_A": 15.9, "surface_cell": {"a": 4.33, "b": 5.89, "gamma": 111.6}}}, "ground_state": {"method": "r²SCAN", "program": "dft", "energy_above_hull_meV_per_atom": 0, "magnetic_order": "none"}, "notes_on_the_results": {"notes": ["Another cut of this face gives 0.93 J/m²."]}, "run_times": {"this_property": ["The learned potential PET-OMat, first guess at the structure, which DFT may not use (5 atoms): 10 s on 4 vCPUs (AMD EPYC).", "The learned potential PET-OMat, screening and relaxations of candidate slabs, 3 runs (at most 112 atoms): from 34 s (1 face) to 2.2 min (12 faces) on 16 vCPUs (Intel Xeon), summing to 3.6 min.", "r²SCAN relaxation in a fixed cell, 5 runs (cell with vacuum): from 16 s (15 atoms, 81 k-points, 4 steps) to 69 s (30 atoms, 45 k-points, 5 steps) on 16 vCPUs (AMD EPYC), summing to 3.6 min.", "r²SCAN single point, 7 runs: from 20 s (10 atoms, 1,105 k-points) to 91 s (30 atoms, 91 k-points, cell with vacuum) on 16 vCPUs (AMD EPYC), summing to 5.3 min.", "r²SCAN single point, 3 runs (5 atoms): from 15 s (13×13×13 k-mesh) to 56 s (2,275 k-points) on 4 vCPUs (AMD EPYC), summing to 1.8 min.", "Together these used 3.5 vCPU-hours.", "These runs were for 5 cuts of its faces together."]}}